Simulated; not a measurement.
{"property": "core-level binding energies and their shifts (XPS)", "surface": "Ru(0001), with a quarter layer of O in hcp hollows (2×2)", "species": "BH3 (borane), adsorbed whole. Its B is bonded to 3 Ru of the surface; 2 of its H are each bonded to 1 Ru of the surface.", "structure_from": "r²SCAN+rVV10 in our DFT code relaxed it, after a search with a learned potential. It's the lowest structure found in which the adsorbate stays whole, but the search also met a lower product of a reaction. In that functional it lies at -2.40 eV from the clean slab and the free adsorbate.", "series": ["Core levels after adsorption of compounds of B on Ru(0001), with a quarter layer of O in hcp hollows (2×2), changing the ligands", "Core levels after adsorption of the compounds MH3 on Ru(0001), with a quarter layer of O in hcp hollows (2×2), changing the central atom M", "Core levels after adsorption of BH3 on the metals, nitrides and oxides that meet in selective deposition, changing the surface", "Core levels after adsorption of BH3 on Ru(0001), changing how the surface is ended"], "slab": "The slab was cut from the bulk crystal, with 4 atomic layers. The lowest 2 are held at the bulk's places. Here its cell has 64 Ru, 4 O, B and 3 H in all, on 1.01 nm², which makes 0.99 of the added species per nm².", "definition": "A binding energy is the energy that takes one electron out of that atom's core shell, with the other electrons relaxed and the nuclei held, as in the main line of an X-ray photoelectron spectrum (XPS). It counts from the Fermi level. For a shift from a gas, the clean face's work function is added. A shift is this line less the other, so that a positive one is a higher binding energy. Its initial-state part is the change in the depth of the shell's Kohn–Sham level without a hole, and its final-state part is the rest, which is negative where the hole is better screened. Satellites, multiplets and vibrations are left out.", "method": "Plane-wave PAW DFT in VASP 6.6.1, in r²SCAN, RPBE and PBEsol, all on that one structure, with a cutoff of 450 eV, real-space projectors, Gaussian smearing of 0.15 eV, a shifted 3×3 mesh, and the Coulomb kernel cut off across the vacuum. The PAW files are Ru, O, B and H. Each energy is the difference of two self-consistent total energies, with and without the hole (ΔSCF). The hole is spherical and has no spin, and the rest of the core is frozen. The runs have no spin. The electron goes to the Fermi level. Our own classical correction, for a charge and its mirror image with the calculated dipole, takes out the repulsion of the hole's periodic images. Charges are Bader's, from critic2, and count the hole's own. They're only a rough guide to a shift, since a hole makes its atom's basin swell, and the border between two atoms of one element moves easily. So a species' gain of Bader electrons overstates what the hole draws from the slab, most of all where its atom is bonded to the surface. A bond here is a distance within about 0.4 Å of the sum of two covalent radii.", "scale": "The calculation gives only differences, so each functional is made to match one measured line of each element, which no shift depends on: B 1s at 199.98 eV in BCl3 gas (as given by Beach, 1985); Ru 3d5/2 at 280 eV from the Fermi level in ruthenium (as given by the X-Ray Data Booklet).", "known_errors": "Our lab check was on faces of metals, clean and with atoms or small molecules. r²SCAN missed 19 measured shifts of the substrate's own top atoms by 0.07 eV on average, or 20% of their mean size (RPBE by 0.06 eV and PBEsol by 0.06 eV), and by 0.1 at most, and had the right sign in 15 of the 15 of 0.2 eV or more. It missed 34 binding energies by 0.20 eV on average, or 0.05% (RPBE by 0.26 eV and PBEsol by 0.27 eV), and by 0.7 at most. In a change of those from one species or surface to another it missed by 0.29 eV, or 23% of the changes' mean size. That met our own marks. It had no case like this one, with such a species on this sort of substrate, so these values' errors may be larger. On the molecules by which we chose the PAW files, r²SCAN's shifts differed on average from those of all-electron PySCF, whose whole core relaxes, by 0.10 eV for B (3%; 5 molecules; 0.12 eV in the final-state part alone) and 0.34 eV for Ru (5%; 3 molecules; 0.07 eV in the final-state part alone). In tests on Al, Cu or Ru, a line moved by 0.02 eV on average and 0.07 at most with the holes twice as far apart, at the same coverage (6 holes, in PBEsol); by 0.01 eV on average and 0.02 at most with a finer k-mesh (6 holes, in PBEsol); by 0.04 eV on average and 0.14 at most with a cutoff of 600 eV and exact projectors (6 holes, in r²SCAN). At the top of a tall species the holes' distance moved one by 0.11 eV. No thicker slab of a metal was tested. No shift of a surface species from a free molecule was checked against measurements, and such a one also has the error of the face's vacuum level. The lines are for this coverage, and include the field of the species in the other cells. In three PBEsol tests outside metals, a quarter of the coverage moved a line by 0.14 to 0.37 eV, or 14 to 27% of the species' change to the vacuum level. A line also depends on its structure: bonds 0.02 Å shorter moved one molecule's Hf 4f by 0.22 eV.", "substrate": {"about": "Its own lines are of a hole in a supercell of 96 atoms of the bulk crystal, at the slab's calculated lattice. The scales' crystals have lattices of their own, so even a pure metal's line can differ a little from the one that sets its scale.", "binding_energy_eV": {"Ru 3d5/2": {"r²SCAN": 279.99, "RPBE": 280.0, "PBEsol": 279.99}}, "clean_face's_work_function_eV": {"r²SCAN": 5.21, "RPBE": 5.02, "PBEsol": 5.3}, "work_function_with_the_species_in_r²SCAN_eV": 5.24}, "lines": [{"line": "B 1s", "atom": "B1", "which_is": "B in BH3, bonded to 3 H, and to 3 Ru of the surface", "atoms_like_it_with_itself": 1, "bond_lengths_ang": {"H": [1.2, 1.36, 1.36], "surface Ru": [2.17, 2.22, 2.24]}, "height_over_the_clean_face's_outermost_heavy_atom_ang": 0.5, "binding_energy_eV": {"r²SCAN": 188.3, "RPBE": 188.72, "PBEsol": 188.63}, "shifts": [{"from": "free BH3's B bonded to 3 H", "eV": {"r²SCAN": -4.32, "RPBE": -4.48, "PBEsol": -4.25}, "initial-state_part_in_r²SCAN_eV": 0.71, "final-state_part_in_r²SCAN_eV": -5.03}], "in_r²SCAN": {"bader_charge_without_and_with_the_hole_e": [1.13, -0.35], "species'_gain_of_bader_electrons_with_the_hole": 1.11, "correction_for_the_hole's_images_already_included_eV": -0.01}}, {"line": "Ru 3d5/2", "atom": "Ru2", "which_is": "surface Ru bonded to H, O and 9 Ru, and to B of the species", "atoms_like_it_with_itself": 1, "bond_lengths_ang": {"H": [1.71], "O": [2.06], "Ru": "2.59 to 2.87", "species B": [2.22]}, "height_over_the_clean_face's_outermost_heavy_atom_ang": -1.0, "binding_energy_eV": {"r²SCAN": 280.26, "RPBE": 280.24, "PBEsol": 280.22}, "shifts": [{"from": "the substrate's own line", "eV": {"r²SCAN": 0.27, "RPBE": 0.25, "PBEsol": 0.23}, "initial-state_part_in_r²SCAN_eV": 0.21, "final-state_part_in_r²SCAN_eV": 0.06}], "in_r²SCAN": {"bader_charge_without_and_with_the_hole_e": [0.27, -0.05], "correction_for_the_hole's_images_already_included_eV": 0.0}}, {"line": "Ru 3d5/2", "atom": "Ru3", "which_is": "surface Ru bonded to H and 9 Ru, and to B of the species", "atoms_like_it_with_itself": 1, "bond_lengths_ang": {"H": [1.74], "Ru": "2.59 to 2.72", "species B": [2.24]}, "height_over_the_clean_face's_outermost_heavy_atom_ang": -1.2, "binding_energy_eV": {"r²SCAN": 279.71, "RPBE": 279.73, "PBEsol": 279.72}, "shifts": [{"from": "the substrate's own line", "eV": {"r²SCAN": -0.29, "RPBE": -0.26, "PBEsol": -0.27}, "initial-state_part_in_r²SCAN_eV": -0.3, "final-state_part_in_r²SCAN_eV": 0.01}], "in_r²SCAN": {"bader_charge_without_and_with_the_hole_e": [0.07, -0.25], "correction_for_the_hole's_images_already_included_eV": 0.0}}, {"line": "Ru 3d5/2", "atom": "Ru4", "which_is": "surface Ru bonded to O and 9 Ru, and to B of the species", "atoms_like_it_with_itself": 1, "bond_lengths_ang": {"O": [2.04], "Ru": "2.60 to 2.82", "species B": [2.17]}, "height_over_the_clean_face's_outermost_heavy_atom_ang": -1.1, "binding_energy_eV": {"r²SCAN": 279.94, "RPBE": 279.95, "PBEsol": 279.94}, "shifts": [{"from": "the substrate's own line", "eV": {"r²SCAN": -0.05, "RPBE": -0.05, "PBEsol": -0.05}, "initial-state_part_in_r²SCAN_eV": -0.03, "final-state_part_in_r²SCAN_eV": -0.02}], "in_r²SCAN": {"bader_charge_without_and_with_the_hole_e": [0.16, -0.16], "correction_for_the_hole's_images_already_included_eV": 0.0}}], "agreement_of_the_functionals": {"shifts_whose_sign_they_agree_on": 3, "shifts_whose_sign_they_disagree_on": 0, "other_shifts_within_0.1_eV_of_zero_in_one_or_more": 1, "their_mean_span": "0.07 eV, or 6% of the shifts' mean size"}, "clean_face's_top_atoms'_binding_energies_in_r²SCAN_eV": ["Ru bonded to O and 9 Ru, 1.1 Å deep: 280.10", "Ru bonded to 9 Ru, 1.2 Å deep: 279.49", "Ru bonded to 12 Ru, 3.2 Å deep: 280.20"], "structure": {"about": "In Å, with z along the outward normal. The atoms with lines are numbered, and the rest of the species and the slab's nearest atoms follow.", "cell_ang": [[10.788, 0.0, 0.0], [-5.394, 9.343, 0.0], [0.0, 0.0, 20.0]], "atoms": ["B1 0.00 0.00 0.00", "Ru2 0.03 1.65 -1.49", "Ru3 -1.37 -0.66 -1.65", "Ru4 1.34 -0.64 -1.58", "H -1.28 -0.45 0.08", "H 0.25 1.33 0.18", "H 0.43 -0.35 1.07", "O 1.35 -2.35 -0.46", "O -1.53 2.55 -0.48", "Ru -1.38 -2.25 -3.70", "Ru 2.61 1.63 -1.63", "Ru 0.00 0.12 -3.72", "Ru -2.76 0.13 -3.71", "Ru 2.63 0.14 -3.72", "Ru 4.00 -0.67 -1.72", "Ru 1.31 2.42 -3.70", "Ru 1.31 4.01 -1.70", "Ru 1.32 -2.22 -3.77", "Ru -2.65 -3.05 -1.61", "Ru -4.08 -0.58 -1.62", "Ru -2.84 1.64 -1.64", "Ru -0.11 -3.06 -1.62", "Ru -1.38 2.45 -3.76", "Ru 2.75 -3.05 -1.63", "Ru -1.39 4.11 -1.64", "O -4.08 -2.23 -0.49"]}, "run_times": ["the ground state of a slab in VASP, in PBEsol and then RPBE and then r²SCAN (72 atoms): 1,321 s on 16 vCPUs (AMD EPYC).", "a core hole of a slab in VASP, in PBEsol and then RPBE and then r²SCAN, 4 runs (72 atoms): 1,352 to 2,010 s each on 16 vCPUs (AMD EPYC, Intel Xeon)."]}